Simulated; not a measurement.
{"formula": "NbFe4Ru", "space_group": "F-43m", "property": "Mössbauer parameters", "of": {"nucleus": "99Ru"}, "method": {"name": "r²SCAN", "program": "dft", "known_error": "In our tests its isomer shifts missed 11 measured ones by 0.06 mm/s on average, of a range of 1.9."}, "notes": ["The parameters are for atoms at rest. Velocities are for the γ ray of 89.4 keV.", "The hyperfine field rests on the calculated magnetic order, leaves out its orbital and dipolar parts, which can be as large, and isn't given as a value. In our tests on two oxides, with parallel spins, it was 0.9 and 2.9 times the measured one.", "The isomer shift is against Ru metal, from the density at the nucleus by a straight line that is fitted to the measured shifts of 11 sites. Four of those are complex ions, which we calculated in salts of our own choice.", "The remaining notes are on the crystal's structure and ground state.", "r²SCAN puts the magnetic metals Cr, Fe and Co too low in energy beside many of their compounds, so one that has been made can seem unstable, most of all where that element is among its competing phases.", "r²SCAN can give a metal moments that are too large, or that the real one lacks, and can choose the wrong order."], "caution": "The crystal's structure or ground state is in some doubt; see the notes after the results.", "structure": {"cell": {"a": 6.812}, "sites": [["Nb", "4a", 0, 0, 0], ["Fe", "16e", 0.6248, 0.6248, 0.6248], ["Ru", "4c", 0.25, 0.25, 0.25]], "relaxed_in": "r²SCAN", "starting_structure": "a calculated one from the Alexandria database"}, "values": {"sites": {"Ru": {"isomer_shift_mm_per_s": -0.18, "quadrupole_coupling_mm_per_s": 0, "contact_hyperfine_field_T": null}}}, "ground_state": {"method": "r²SCAN", "program": "dft", "energy_above_hull_meV_per_atom": 70, "magnetic_order": "ferrimagnetic"}, "notes_on_the_results": {"notes": ["At Ru the calculation gives a contact hyperfine field of −38.3 T, counted as positive along the crystal's net spin moment.", "By Löwdin's projections, Ru's d orbitals hold 7.35 electrons. These counts move charge from anions to cations, so they compare only between sites with like neighbours, and to about 0.03 electron.", "The remaining notes are on the crystal's structure and ground state.", "The ground state leaves out spin–orbit coupling, which is strong on Ru, and can change or remove the moments, and with them the order and any gap."]}, "run_times": {"this_property": ["r²SCAN single point with electric field gradients (6 atoms, 17×17×17 k-mesh, spin-polarised): 37 s on 16 vCPUs (AMD EPYC).", "r²SCAN single point with electric field gradients (6 atoms, 13×13×13 k-mesh, spin-polarised): 55 s on 4 vCPUs (AMD EPYC).", "r²SCAN single point (6 atoms, 10×10×10 k-mesh, spin-polarised): 38 s on 4 vCPUs (AMD EPYC).", "Together these used 16 vCPU-minutes."]}}